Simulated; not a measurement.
{"formula": "ScAl2", "space_group": "Fd-3m", "property": "relaxed structure and ground state", "method": {"name": "RPBE", "program": "dft", "in_general": "The crystal is relaxed with density functional theory in a plane-wave PAW code, using RPBE, a GGA functional, with spin. DFT starts from a learned potential's guess (PET-MAD or PET-OMat) where that lies near the starting structure, and from the starting structure too where the guess goes far. A few collinear magnetic orders are tried wherever a moment survives, and the relaxation keeps the starting symmetry unless such an order lowers it. All this is at 0 K, for perfectly ordered crystals, without zero-point energy, spin–orbit coupling, a Hubbard U or long-range dispersion forces."}, "values": {"volume_Å3_per_atom": 18.64, "density_g_per_cm3": 2.94, "formation_energy_eV_per_atom": -0.475, "band_gap_eV": 0.0, "magnetic_order": "none"}, "structure": {"origin_choice": 2, "cell": {"a": 7.648}, "sites": [["Sc", "8a", 0.125, 0.125, 0.125], ["Al", "16d", 0.5, 0.5, 0.5]], "relaxed_in": "RPBE", "starting_structure": "a calculated one from the Materials Project", "before_relaxation": {"space_group": "Fd-3m", "origin_choice": 2, "cell": {"a": 7.555}, "sites": [["Sc", "8a", 0.125, 0.125, 0.125], ["Al", "16d", 0.5, 0.5, 0.5]]}}, "notes_on_the_results": {"notes": ["Relaxed ScAl₂: space group Fd-3m, 6 atoms in the primitive cell, 18.64 Å³ per atom, 2.94 g/cm³", "Neighbours: Sc has 12 Al at 3.17 Å and 4 Sc at 3.31 Å. Al has 6 Al at 2.70 Å and 6 Sc at 3.17 Å [icosahedron].", "Formation energy: −0.475 eV per atom, from hcp Sc (space group P6_3/mmc, ferromagnetic in RPBE, unlike the real metal) and fcc Al (space group Fm-3m).", "Magnetism: no moments. No lower state came from starting with parallel or opposed spins.", "Band gap (RPBE): none, so it is a metal. The density of states at the Fermi level, averaged over about 0.1 eV, is 0.64 per eV per atom."]}, "run_times": {"this_calculation": ["RPBE single point, 12 runs: from 3 s (6 atoms, 8×8×8 k-mesh, light settings) to 12 s (12 atoms, 216 k-points, spin-polarised, light settings) on 4 vCPUs, summing to 64 s.", "RPBE relaxation (6 atoms, 7×7×7 k-mesh, 5 steps): 5 s on 4 vCPUs (AMD EPYC).", "RPBE single point with band energies (6 atoms, 432 k-points, bands at 72 k-points): 6 s on 4 vCPUs (Intel Xeon).", "Together these used 5.0 vCPU-minutes."]}}